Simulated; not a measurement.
{"formula": "Ca2GeO4", "space_group": "Pnma", "property": "core-level shift in X-ray photoemission", "of": {"line": "O 1s", "reference": "IrO₂, in space group 136"}, "method": {"name": "r²SCAN without spin–orbit coupling, with a core electron taken out of one atom in a supercell of 56 atoms, and the valence electrons relaxed (ΔSCF). Our own script subtracts the reference crystal's result", "program": "VASP 6.6.1, with our DFT code and pydefect 0.10.1 for a charged supercell's images", "known_error": "In our tests on 16 lines of oxides with a gap, 11 shifts were 0.4 to 1.5 eV above the measured ones, by 1.1 on average, and the others, which were Ti's and those of the narrow-gap Bi₂O₂Se, were up to 0.8 below them."}, "notes": ["The hole leaves the supercell charged. The screening part includes a correction of +0.71 eV for its periodic images, with the electrons' permittivity of 2.9 to 3.1 that our DFT code gives in r²SCAN.", "Counted from the valence band's top, as the known error's measurements of such crystals are too, a shift tells as much of that top as of the atom's charge. Counted from the Fermi level, as most spectra are, the line would lie higher by up to that top's real distance from the conduction band. The top is r²SCAN's, whose error differs between kinds of state, so a small shift between two crystals with unlike tops may be the functional's.", "The sites of O are numbered as the structure lists them, and a value without a site is the mean over its atoms.", "A positive shift is a higher binding energy than the reference's. The initial-state part is from the level's depth in the ground state, and the screening part is positive where the hole is screened less well than in the reference. Satellites, vibrations and surfaces are left out.", "The level's depth is from the crystal's own cell, and the screening part from two runs of the supercell with the same settings, with the hole and without. There the hole's atom is a species of its own, and the others may have softer PAW files.", "The reference was calculated at its measured structure.", "The remaining notes are on the crystal's structure and ground state.", "The gap in r²SCAN is typically 20 to 30% too narrow, by our tests."], "caution": "The crystal's structure or ground state is in some doubt; see the notes after the results.", "structure": {"cell": {"a": 11.388, "b": 6.778, "c": 5.238}, "sites": [["Ca", "4a", 0, 0, 0], ["Ca", "4c", 0.2204, 0.25, 0.4922], ["Ge", "4c", 0.4039, 0.25, 0.9303], ["O", "4c", 0.0461, 0.25, 0.7124], ["O", "4c", 0.4072, 0.25, 0.2634], ["O", "8d", 0.1637, 0.5438, 0.2837]], "relaxed_in": "r²SCAN", "starting_structure": "a measured one from the Crystallography Open Database"}, "values": {"binding_energy_from_the_valence_band_top_eV": 528.09, "binding_energy_shift_eV": -1.91, "initial_state_part_eV": -4.04, "screening_part_eV": 2.13, "binding_energy_from_the_valence_band_top_by_site_eV": {"O1": 528.04, "O2": 528.4, "O3": 527.95}, "binding_energy_shift_by_site_eV": {"O1": -1.96, "O2": -1.6, "O3": -2.05}, "initial_state_part_by_site_eV": {"O1": -4.12, "O2": -3.74, "O3": -4.15}, "screening_part_by_site_eV": {"O1": 2.17, "O2": 2.14, "O3": 2.1}, "counted_from": "the valence band's top", "reference_counted_from": "the Fermi level"}, "ground_state": {"method": "r²SCAN", "program": "our DFT code", "energy_above_hull_meV_per_atom": 0, "magnetic_order": "none"}, "notes_on_the_results": {"notes": ["The remaining notes are on the crystal's structure and ground state.", "Learned potentials relaxed some other structures of this formula and put them higher, and DFT didn't calculate them, so one may still be lower."]}, "run_times": {"this_property": ["Our DFT code, r²SCAN DFPT permittivity and Born charges with their ground state (28 atoms, 24 k-points, further k-points of its own for the field's response): 15 s on 16 vCPUs (AMD EPYC).", "pydefect, image-charge correction: 1 s on 4 vCPUs (Intel Xeon).", "Its runs, timed or not, include those on its reference."]}}